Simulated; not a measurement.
{"formula": "Ti4MnPd", "space_group": "P4/mmm", "property": "orbital make-up of the electronic states", "method": {"name": "r²SCAN, with Löwdin's projections of the states", "program": "our DFT code", "known_error": "In our tests on 61 crystals, our DFT code and VASP agreed within 0.05 eV on a centre and 1 point on a share nine times in ten, but another choice of orbitals often changes a share by 10 to 60% of itself, and typically moves a centre by 0.1 eV, or by 0.3 for an early metal's d and 0.7 for a metal's p."}, "notes": ["Our DFT code projects the states on free atoms' orbitals, made orthogonal by Löwdin's method, and our own script averages over energy, so counts and shares are approximate.", "A shell's centre is the mean energy of the middle 80% of its filled states, over all its element's atoms, and its marks are the means around their 10% and 90% points. Its count includes its share of the bonds, so a formally empty shell has one too.", "Energies are from the Fermi level, and states are counted down to −12 eV, or −17 for Ti 3d. A shell may have gaps between its marks, so its centre is a mean and needn't be a level. Weight in a distant band can pull a mark far out, and the centre too.", "Densities of states are of both spins, and are converged to about 5%, except beside narrow peaks and in dips. Those at the Fermi level are averaged over about 0.1 eV, so beside a steep edge they take in its tail.", "The rest of the states lies in shells that aren't named, such as most elements' outer s, or in no orbital, as between the atoms. Most metals' empty p shells aren't projected on, so their neighbours' counts and shares take in part of that weight.", "The remaining notes are on the crystal's structure and ground state.", "r²SCAN can give a metal moments that are too large, or that the real one lacks, and can choose the wrong order."], "structure": {"cell": {"a": 3.124, "c": 9.611}, "sites": [["Ti", "2g", 0, 0, 0.3321], ["Ti", "2h", 0.5, 0.5, 0.1542], ["Mn", "1a", 0, 0, 0], ["Pd", "1d", 0.5, 0.5, 0.5]], "relaxed_in": "r²SCAN", "starting_structure": "a calculated one from the Alexandria database"}, "values": {"filled_shells": {"Ti 3d": {"electrons_per_atom": 2.9, "centre_eV": -1.33, "lower_mark_eV": -3.6, "upper_mark_eV": -0.3}, "Mn 3d": {"electrons_per_atom": 5.8, "centre_eV": -2.19, "lower_mark_eV": -3.2, "upper_mark_eV": -0.4}, "Pd 4d": {"electrons_per_atom": 9.2, "centre_eV": -4.07, "lower_mark_eV": -4.9, "upper_mark_eV": -2.6}}, "states_at_the_fermi_level_per_eV_per_atom": 1.07, "mean_states_per_eV_per_atom_in_ranges_from_the_fermi_level": {"−1.5 to 0 eV": 1.18, "−0.3 to 0 eV": 1.17, "0 to 0.3 eV": 0.94, "0 to 1.5 eV": 1.15}, "shares_at_the_fermi_level_percent": {"Ti 3d": 63, "Mn 3d": 20, "Pd 4d": 3, "the rest": 14}, "states_at_the_fermi_level_per_eV_per_atom_of_its_element": {"Ti 3d": 1.01, "Mn 3d": 1.29, "Pd 4d": 0.19}}, "ground_state": {"method": "r²SCAN", "program": "our DFT code", "energy_above_hull_meV_per_atom": 45, "magnetic_order": "antiferromagnetic"}, "notes_on_the_results": {"notes": ["Within 1.5 eV of the Fermi level the density of states, per eV and atom and averaged over about 0.1 eV, is highest (1.71) at −0.65 eV. It stays above half of that from −1.28 to +0.33 eV. Within 1.5 eV of the Fermi level it is lowest (0.69) at the lower end of that range."]}, "run_times": {"this_property": ["Our DFT code, r²SCAN single point with density of states (12 atoms, 363 k-points, 1,764-point k-mesh for the density of states, spin-polarised): 42 s on 16 vCPUs (AMD EPYC)."]}}